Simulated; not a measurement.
{"formula": "YFeB2", "space_group": "Pnma", "property": "magnetic ground state among collinear orders", "method": {"name": "r²SCAN", "program": "dft", "known_error": "On metals of V to Ni other than oxides and halides in our tests, it told rightly whether a magnet has a net moment or is an antiferromagnet in 82 of 96, made strong magnets' net moments 14% too large on average, and gave moments to 13 of 22 that have no magnetic order. Its competing phases and elements may have used any of our builds. Put on one zero, their energies agreed within 0.13 meV per atom in nine of ten, but about one magnetic run in fifty ended in another state."}, "notes": ["The moments are spins alone, and a site's is that within a sphere whose radius is about 0.4 of its atom's shortest bond.", "r²SCAN puts the magnetic metals Cr, Fe and Co too low in energy beside many of their compounds, so one that has been made can seem unstable, most of all where that element is among its competing phases.", "Plain r²SCAN's moments in the antiferromagnetic metals that we tested were about right where the measured ones are large, but 1 to 2 μB too high where those are about 2 μB or less. Plain r²SCAN also gives moments, small or large, to many metals that have no magnetic order."], "caution": "Some of these results are doubtful; see the notes after them.", "values": {"magnetic_order": "antiferromagnetic", "kind_of_order_is_decided_in_this_method": true, "net_moment_μB_per_formula_unit": 0.0, "site_moments_μB": {"Fe": [2.03, -2.03]}, "list_of_orders": [{"order": "the ground state's order (spins opposed in none of the Fe–Fe pairs at 3.02 Å, all at 4.02 Å and none at 5.20 Å)", "energy_meV_per_magnetic_atom": -25}, {"order": "parallel spins (1.4 μB on Fe)", "energy_meV_per_magnetic_atom": 0}, {"order": "spins opposed in none of the Fe–Fe pairs at 3.02 Å, half at 4.02 Å and none at 5.20 Å", "energy_meV_per_magnetic_atom": 16.2}, {"order": "spins opposed in none of the Fe–Fe pairs at 3.02 Å, half at 4.02 Å and all at 5.20 Å", "energy_meV_per_magnetic_atom": 22}, {"order": "spins opposed in all of the Fe–Fe pairs at 3.02 Å, none at 4.02 Å and none at 5.20 Å", "energy_meV_per_magnetic_atom": 43}]}, "structure": {"cell": {"a": 5.865, "b": 5.213, "c": 6.188}, "sites": [["Y", "4c", 0.0065, 0.25, 0.1551], ["Fe", "4c", 0.1791, 0.25, 0.6832], ["B", "8d", 0.1252, 0.5834, 0.4564]], "relaxed_in": "r²SCAN", "starting_structure": "a calculated one, made by putting other elements into a structure from the Materials Project or the Crystallography Open Database and relaxing it with the learned potential PET-OMat"}, "ground_state": {"method": "r²SCAN", "program": "dft", "energy_above_hull_meV_per_atom": 61}, "notes_on_the_results": {"notes": ["By their coarse meshes of k-points, the list's energies can be several meV off.", "Spins are parallel out to 3.05 Å, and opposed in all of the Fe–Fe pairs at 4.04 Å and in all at 4.13 Å. The spins form alternating (010) layers, 2.6 Å apart.", "This is the lowest state found from 21 collinear starts. The list's distances and energies, per Fe, are from rougher runs with fewer k-points, on the structure relaxed from parallel spins. With the two compared states relaxed and with the full k-points, this state lies 34 meV per Fe below parallel spins. The list leaves out further states, from +25 up."]}}